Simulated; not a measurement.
{"formula": "Cs2MoAs2O9", "space_group": "P-1", "property": "electric field gradients and quadrupole couplings", "method": {"name": "r²SCAN", "program": "dft", "known_error": "In our tests on 74 crystals, 83 quadrupole couplings of various elements lay typically 10% from the measured ones, and within 25% four times in five, though small ones can be far off."}, "notes": ["The gradients are for atoms at rest. Vzz is the tensor's principal value of largest size. A coupling is the size of eQVzz/h, for the isotope's tabulated quadrupole moment Q (Stone, IAEA, INDC(NDS)-0833, 2021). A site's number counts its element's sites in the structure's order.", "The remaining notes are on the crystal's structure and ground state.", "In a wide-gap oxide of Ti, V, Nb, Ta, Mo or W, the gap in r²SCAN is typically 0 to 15% below the measured edge of absorption, by our tests."], "caution": "Some of these results are doubtful; see the notes after them.", "structure": {"cell": {"a": 7.639, "b": 8.016, "c": 9.058, "alpha": 77.48, "beta": 70.37, "gamma": 88.28}, "sites": [["Cs", "2i", 0.1754, 0.3127, 0.3747], ["Cs", "2i", 0.2557, 0.4285, 0.8413], ["Mo", "2i", 0.2302, 0.9283, 0.7542], ["As", "2i", 0.1698, 0.8375, 0.1388], ["As", "2i", 0.3539, 0.8224, 0.4024], ["O", "2i", 0.0457, 0.7809, 0.8401], ["O", "2i", 0.0501, 0.1405, 0.7448], ["O", "2i", 0.214, 0.6405, 0.1203], ["O", "2i", 0.2252, 0.984, 0.9596], ["O", "2i", 0.2347, 0.9514, 0.5274], ["O", "2i", 0.2682, 0.6248, 0.4695], ["O", "2i", 0.3139, 0.9235, 0.2231], ["O", "2i", 0.4166, 0.8005, 0.7294], ["O", "2i", 0.4151, 0.1556, 0.6474]], "relaxed_in": "r²SCAN", "starting_structure": "a guess, made by putting other elements into another crystal's structure, and relaxing or resizing it with learned potentials"}, "values": {"sites": {"Cs1": {"Vzz_1e21_V_per_m2": -8.38, "asymmetry": 0.49, "isotope": "133Cs", "quadrupole_coupling_size_MHz": 0.695, "highest_NQR_line_MHz": 0.145}, "Cs2": {"Vzz_1e21_V_per_m2": -8.54, "asymmetry": 0.94, "isotope": "133Cs", "quadrupole_coupling_size_MHz": 0.708, "highest_NQR_line_MHz": 0.137}, "Mo": {"Vzz_1e21_V_per_m2": 8.6, "asymmetry": 0.9, "isotope": "95Mo", "quadrupole_coupling_size_MHz": 4.58, "highest_NQR_line_MHz": 1.23}, "As1": {"Vzz_1e21_V_per_m2": -11.8, "asymmetry": 0.76, "Vzz_axis": "at 17° to its shortest bond (to O)", "isotope": "75As", "quadrupole_coupling_size_MHz": 88.7, "highest_NQR_line_MHz": 48.4}, "As2": {"Vzz_1e21_V_per_m2": -12.6, "asymmetry": 0.9, "Vzz_axis": "at 21° to its shortest bond (to O)", "isotope": "75As", "quadrupole_coupling_size_MHz": 94.7, "highest_NQR_line_MHz": 53.3}, "O1": {"Vzz_1e21_V_per_m2": 5.12, "asymmetry": 0.3, "isotope": "17O", "quadrupole_coupling_size_MHz": 3.17, "highest_NQR_line_MHz": 0.935}, "O2": {"Vzz_1e21_V_per_m2": 13.3, "asymmetry": 0.15, "isotope": "17O", "quadrupole_coupling_size_MHz": 8.21, "highest_NQR_line_MHz": 2.45}, "O3": {"Vzz_1e21_V_per_m2": 14.5, "asymmetry": 0.1, "isotope": "17O", "quadrupole_coupling_size_MHz": 8.95, "highest_NQR_line_MHz": 2.68}, "O4": {"Vzz_1e21_V_per_m2": 12.7, "asymmetry": 0.36, "isotope": "17O", "quadrupole_coupling_size_MHz": 7.86, "highest_NQR_line_MHz": 2.3}, "O5": {"Vzz_1e21_V_per_m2": 12.4, "asymmetry": 0.34, "isotope": "17O", "quadrupole_coupling_size_MHz": 7.66, "highest_NQR_line_MHz": 2.25}, "O6": {"Vzz_1e21_V_per_m2": 14.1, "asymmetry": 0.07, "isotope": "17O", "quadrupole_coupling_size_MHz": 8.72, "highest_NQR_line_MHz": 2.61}, "O7": {"Vzz_1e21_V_per_m2": 14.0, "asymmetry": 0.7, "isotope": "17O", "quadrupole_coupling_size_MHz": 8.67, "highest_NQR_line_MHz": 2.41}, "O8": {"Vzz_1e21_V_per_m2": 5.7, "asymmetry": 0.38, "isotope": "17O", "quadrupole_coupling_size_MHz": 3.53, "highest_NQR_line_MHz": 1.03}, "O9": {"Vzz_1e21_V_per_m2": 13.6, "asymmetry": 0.05, "isotope": "17O", "quadrupole_coupling_size_MHz": 8.44, "highest_NQR_line_MHz": 2.53}}}, "ground_state": {"method": "r²SCAN", "program": "dft", "energy_above_hull_meV_per_atom": 0, "magnetic_order": "none"}, "notes_on_the_results": {"notes": ["By Löwdin's projections, As1's p orbital along the axis of Vzz holds 0.66 electrons, and the two across it 0.66 each on average; As2's p orbital along the axis of Vzz holds 0.66 electrons, and the two across it 0.67 each on average. These counts move charge from anions to cations, so they compare only between sites with like neighbours, and to about 0.03 electron. In our tests an imbalance of under 0.2 electron followed the gradient poorly.", "Where the asymmetry is near 1, Vzz's sign and axis say little."]}, "run_times": {"this_property": ["r²SCAN single point with electric field gradients (28 atoms, 84 k-points): 27 s on 16 vCPUs (Intel Xeon).", "r²SCAN single point (28 atoms, 84 k-points): 46 s on 16 vCPUs (Intel Xeon).", "Together these used 19 vCPU-minutes."]}}